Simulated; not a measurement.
{"formula": "SrRh2Ge2", "space_group": "I4/mmm", "property": "band gap", "method": {"name": "HSE06, without phonons or spin–orbit coupling", "program": "dft", "known_error": "In our tests HSE06 closed several narrow gaps, of up to 0.3 eV, and an optical one of 0.75 eV. A zero can also be false where the real crystal has a lower symmetry."}, "values": {"band_gap_eV": 0.0}, "structure": {"cell": {"a": 4.19, "c": 10.864}, "sites": [["Sr", "2a", 0, 0, 0], ["Rh", "4d", 0, 0.5, 0.25], ["Ge", "4e", 0, 0, 0.3664]], "relaxed_in": "r²SCAN", "starting_structure": "a calculated one from the Materials Project"}, "ground_state": {"method": "r²SCAN", "program": "dft", "energy_above_hull_meV_per_atom": 0, "band_gap_eV": 0.0, "magnetic_order": "none"}, "run_times": {"this_property": ["HSE06 single point with band energies (5 atoms, 147 k-points, bands at 6 k-points): 14 min on 16 vCPUs (AMD EPYC)."]}}